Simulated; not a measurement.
{"formula": "RbLuGeS3", "space_group": "P2_1/m", "property": "relaxed structure and formation energy", "method": {"name": "r²SCAN+rVV10", "program": "dft"}, "notes": ["A learned potential took the relaxation's first steps, and DFT finished it. No distortion of lower symmetry was looked for, except any that an order of spins or orbitals brings, so the crystal may be unstable against one.", "The hull is built from a list of measured and predicted phases of these elements, in the same method. Most of those were relaxed by a learned potential and then loosely by DFT, which in a few left the potential's cell as it was.", "A label such as S1 counts that element's sites, in the structure's order.", "The formation energy is relative to bcc Rb, hcp Lu (ferromagnetic in r²SCAN+rVV10, unlike the real metal; the moments lower that metal by about 25 meV per Lu atom), diamond Ge and orthorhombic S₈.", "Our list of phases has no other structure of this formula, so none was compared.", "The gap in r²SCAN+rVV10 is typically 20 to 30% too narrow, by our tests."], "structure": {"cell": {"a": 8.377, "b": 3.825, "c": 10.669, "beta": 110.69}, "sites": [["Rb", "2e", 0.2315, 0.25, 0.275], ["Lu", "2e", 0.6325, 0.25, 0.1536], ["Ge", "2e", 0.1331, 0.25, 0.5605], ["S", "2e", 0.1232, 0.25, 0.7739], ["S", "2e", 0.6007, 0.25, 0.8991], ["S", "2e", 0.6679, 0.25, 0.4161]], "relaxed_in": "r²SCAN+rVV10", "before_relaxation": {"source": "a calculated one from the Open Quantum Materials Database", "space_group": "P2_1/m", "cell": {"a": 8.537, "b": 3.872, "c": 10.767, "beta": 110.39}, "sites": [["Rb", "2e", 0.2285, 0.25, 0.2706], ["Lu", "2e", 0.6321, 0.25, 0.1524], ["Ge", "2e", 0.1344, 0.25, 0.5645], ["S", "2e", 0.1279, 0.25, 0.7795], ["S", "2e", 0.5954, 0.25, 0.8976], ["S", "2e", 0.6706, 0.25, 0.4135]]}}, "values": {"formation_energy_eV_per_atom": -1.518, "energy_above_hull_meV_per_atom": 24, "cohesive_energy_eV_per_atom": 4.64, "band_gap_eV": 1.39, "gap_is_direct": false, "least_direct_gap_eV": 1.47, "density_g_per_cm3": 4.46, "volume_Å3_per_atom": 26.65, "magnetic_order": "none", "dimensions_of_bonding": 3, "is_polar": false, "nearest_neighbours_Å": {"Ge–S": 2.31, "Lu–S": 2.63, "Rb–S": 3.31}, "neighbours": {"Rb": "7 S at 3.31 to 3.64 Å and 1 Ge at 3.42 Å", "Lu": "6 S (1 at 2.63, 2 at 2.65 and 3 at 2.71 Å) [LuS₆ octahedron, angles 85 to 95°]", "Ge": "3 S (1 at 2.31 and 2 at 2.49 Å) [GeS₃ trigonal pyramid]", "S1": "1 Ge at 2.31 Å, 2 Lu at 2.71 Å and 2 Rb at 3.41 Å", "S2": "3 Lu (1 at 2.63 and 2 at 2.65 Å) and 2 Rb at 3.31 Å", "S3": "2 Ge at 2.49 Å, 1 Lu at 2.71 Å and 3 Rb (1 at 3.43 and 2 at 3.64 Å)"}, "shortest_distances_of_other_pairs_Å": {"Ge–Ge": 2.87, "Lu–Ge": 3.55, "Lu–Lu": 3.77, "Rb–Rb": 3.82}, "lowest_mixture_of_other_formulas": [{"formula": "Rb2Ge2S5", "space_group": "C2/c", "share_of_atoms": 0.375, "formation_energy_eV_per_atom": -0.922, "structure_is_from": "the Materials Project"}, {"formula": "RbLuS2", "space_group": "R-3m", "share_of_atoms": 0.333, "formation_energy_eV_per_atom": -2.129, "structure_is_from": "the Materials Project"}, {"formula": "Lu2S3", "space_group": "Fddd", "share_of_atoms": 0.208, "formation_energy_eV_per_atom": -2.335, "structure_is_by_analogy": true}, {"formula": "Ge", "share_of_atoms": 0.083}], "energy_above_that_mixture_meV_per_atom": 24}, "notes_on_the_results": {"notes": ["Through its 6 S, Lu shares edges with 4 Lu and 2 Ge. Through its 3 S, Ge shares edges with 2 Lu, and corners with 2 Ge (Ge–S–Ge 100°). That count leaves out Rb.", "No moments survive from a start with parallel spins.", "The band gap is indirect, from a point near k = (0.32, 0.1, −0.33) to Γ. The least direct gap lies at Γ. Here k is in the reciprocal axes of the conventional cell."], "on_the_method": {"known_error": "On compounds with a large volume per atom in our tests, it missed measured formation enthalpies by 0.06 eV per atom and volumes by 1.7% on average. Its competing phases and elements may have used any of our builds. Put on one zero, their energies agreed within 0.13 meV per atom in nine of ten, but about one magnetic run in fifty ended in another state."}}, "run_times": {"relaxation_and_ground_state": ["The learned potential PET-MAD, first guess at the structure, which DFT may not use (12 atoms): 15 s on 4 vCPUs (AMD EPYC).", "r²SCAN+rVV10 single point (12 atoms, 30 k-points, spin-polarised): 20 s on 4 vCPUs (AMD EPYC).", "r²SCAN+rVV10 single point (12 atoms, 120 k-points): 9 s on 16 vCPUs (AMD EPYC).", "r²SCAN+rVV10 relaxation (12 atoms, 30 k-points, 7 steps): 15 s on 16 vCPUs (Intel Xeon).", "r²SCAN+rVV10 single point with band energies, 2 runs (12 atoms, 36 k-points): 8 s (bands at 34 k-points) and 11 s (bands at 69 k-points) on 16 vCPUs (AMD EPYC).", "r²SCAN+rVV10 single point with band energies, 2 runs (12 atoms, 36 k-points, bands at 15 k-points): 16 s each on 4 vCPUs (AMD EPYC).", "Together these used 16 vCPU-minutes."]}}